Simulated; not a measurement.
{"fragment": "Zn(C2H5)F", "formula": "ZnC2H5F", "face": "Ir(111)", "about": "Part of a network of reactions for the thermal atomic layer deposition of Ir on itself. The slab was cut from the crystal at rev-vdW-DF2's lattice (a = 3.859 Å), and is 11.1 Å thick, with its lowest 67% of atoms held. In rev-vdW-DF2's tests of this slab with Cl, CO and an adatom, a finer k-mesh than the energies' moved an energy of adsorption by up to 0.02 eV (1.0%), a wider cell (where the site was the same) by 0.05 eV (2.3%), and more held layers by 0.06 eV (2.9%), where the percentages are of those energies' mean size.", "method": "Plane-wave PAW DFT. rev-vdW-DF2 made the structures and vibrations, from starts that learned potentials proposed, and r²SCAN+rVV10, optB88-vdW and RPBE are single points on those structures. optB88-vdW is close kin to rev-vdW-DF2, so their agreement shows little, and RPBE has no dispersion, so it binds large fragments too weakly. A star marks what is adsorbed. Each fragment is alone in its cell on a clean face, where a film that grows is crowded and rough. Energies are electronic, with no zero-point energy unless they say so. The slab is Ir96, with its lowest 64 atoms held, in a cell of 1.03 nm² by 30 Å, with a dipole correction. Its k-mesh is 2×2 shifted for structures and 3×3 shifted for energies, which are extrapolated from a Gaussian smearing of 0.2 eV. Each energy had a search for lower electronic states. rev-vdW-DF2's also tested for a magnet, and the other methods have spin only where it found one. Free molecules and solids were relaxed in rev-vdW-DF2 too, in cells and meshes of their own, and each method has one cutoff for them and the slab. Atoms count as bonded within 1.22 times the sum of their covalent radii plus 0.1 Å, and hollows of different stacking aren't told apart. Wavenumbers are with the slab held still, so by the reduced mass the stretch of a bond to one of its atoms is too low, by up to about half where that atom is much the lighter.", "search": "The learned potential PET-MAD relaxed 112 starts, which were made by docking it at random sites. It then tried 64 changes to the lowest. Another learned potential relaxed 144 more starts. DFT relaxed 5 of the proposed structures.", "known_errors": ["Against 9 binding energies of H, O and small molecules on Ru, Rh and Ir, derived from measurements, the mean absolute error was 0.33 eV (29% of the mean size) in rev-vdW-DF2, 0.49 (43%) in r²SCAN+rVV10, 0.33 (29%) in optB88-vdW and 0.29 (25%) in RPBE. In rev-vdW-DF2, all of them were too strong. RPBE's error is mostly that of NH₃ and two alkanes, which it binds too weakly or not at all. In rev-vdW-DF2, 7 differences between them of over 0.2 eV (0.61 on average) were 25% off, and 100% had the right sign. So rev-vdW-DF2 missed our pass mark (0.2 eV and 25%, with differences under 50% off and 85% right in sign). Trends between faces are barely tested. No measured case had a halogen, a precursor or a large ligand, or was on Mo or a compound.", "In all 26 whole reactions that were checked against tabulated enthalpies (of metal halides, carbonyls and RuO₄), all four methods put the way from the gaseous precursor to the film too far uphill, by a mean 1.6 to 1.9 eV a molecule (47% to 57% of the mean size). Their spread doesn't show this error, and how it's shared among the steps is unknown.", "A random 75 early fragments were searched again, about three times as hard and from another seed. In rev-vdW-DF2 that found a state over 0.1 eV lower (3% of a mean formation energy) in 6 of them, by at most 0.8 eV. The larger ones among them had had about 50 to 65 starts on PET-MAD, where later ones have 112."], "first_starts_that_became_something_else_on_PET-MAD": {"ZnF* + C2H5*": 24}, "adsorption_energy_eV": {"reaction": "Zn(C2H5)F(g) → Zn(C2H5)F*", "rev-vdW-DF2": -1.33, "r²SCAN+rVV10": -1.76, "optB88-vdW": -1.39, "RPBE": -0.4, "range": "1.36 eV, 111% of their mean size (0.43 eV without RPBE)", "signs": "agree"}, "formation_energy_eV": {"reaction": "Zn(solid) + 2 CH4(g) + HF(g) → Zn(C2H5)F* + 2 H2(g)", "rev-vdW-DF2": 0.44, "r²SCAN+rVV10": 0.34, "optB88-vdW": 0.3, "RPBE": 1.26, "range": "0.96 eV, 164% of their mean size (0.14 eV without RPBE)", "signs": "agree"}, "desorption": {"about": "Whole, by detailed balance with an ideal gas, assuming that every collision sticks with no barrier, on 15 sites a nm². It may react sooner. The adsorbate's atoms vibrate harmonically on a rigid slab, with imaginary modes and those under 50 cm⁻¹ raised to that, which understates the entropy of what is loosely bound.", "°C": [200, 300, 400], "rev-vdW-DF2_zero_point_change_on_adsorbing_eV": -0.02, "free_energy_of_adsorption_at_10_Pa_eV": {"rev-vdW-DF2": [-0.15, 0.09, 0.33], "r²SCAN+rVV10": [-0.58, -0.34, -0.11], "optB88-vdW": [-0.21, 0.03, 0.26], "RPBE": [0.79, 1.02, 1.26]}, "log10_rate_constant_per_s": {"rev-vdW-DF2": [2.3, 4.6, 6.2], "r²SCAN+rVV10": [-2.3, 0.8, 3.0], "optB88-vdW": [1.7, 4.1, 5.8], "RPBE": [12.2, 12.8, 13.2], "range": [14.5, 12.0, 10.2], "range_without_RPBE": [4.6, 3.8, 3.2]}}, "in_rev-vdW-DF2": {"bonded": "Zn to 2 Ir; F to 1 Ir", "bonds_to_the_slab_Å": {"Zn1–Ir(s)": [2.68, 2.69], "F9–Ir(s)": [2.1]}, "own_bonds_Å": {"Zn1–C2": 1.98, "C2–H3": 1.1, "C2–H4": 1.1, "C2–C5": 1.52, "C5–H6": 1.1, "C5–H7": 1.1, "C5–H8": 1.1, "Zn1–F9": 2.03}, "bader_charge_e": -0.08, "bader_charges_e": {"Zn1": 0.77, "C2": -0.24, "H3": 0.01, "H4": 0.01, "C5": 0.03, "H6": -0.01, "H7": 0.0, "H8": -0.01, "F9": -0.66}, "work_function_eV": {"clean": 5.75, "with_it": 5.47}, "d_band_centre_of_the_bonded_atoms_when_clean_eV": -2.13, "largest_move_of_a_slab_atom_Å": 0.06, "wavenumbers_cm-1": "33 44 50 53 65 115 118 207 226 281 362 479 603 881 915 997 1087 1200 1352 1399 1422 1430 2892 2935 2952 2978 3006", "structure_Å": "Zn1 0.00 0.00 2.28; C2 0.97 0.55 3.91; H3 0.19 0.88 4.61; H4 1.41 -0.39 4.30; C5 2.02 1.62 3.65; H6 1.58 2.56 3.29; H7 2.59 1.85 4.56; H8 2.76 1.29 2.89; F9 -1.75 -1.03 2.16; Ir(s) 1.00 -1.05 0.02; Ir(s) -0.40 1.37 0.01; Ir(s) -1.78 -1.04 0.05"}, "doubts": ["Some of these results are doubtful; see the notes after them."], "notes_on_the_results": {"doubts": ["In DFT 2 of its 5 starts didn't stay whole, and the lowest of those became ZnF* + C2H5*, so this minimum may be a high and short-lived one, whose energy is no guide to how strongly the face binds it."]}, "run_times": ["a search for a fragment's poses with the learned potential PET-MAD (105 atoms): 617 s on 16 vCPUs (Intel Xeon).", "relaxations with a learned potential, and not DFT (105 atoms): 31 s on one shared H100.", "rev-vdW-DF2 relaxation of a slab, 6 runs (96 to 105 atoms): 58 to 1,007 s each on 16 vCPUs (AMD EPYC, Intel Xeon).", "rev-vdW-DF2 single point on a slab, with a search for lower electronic states, 3 runs (96 to 105 atoms): 37 to 528 s each on 16 vCPUs (AMD EPYC).", "r²SCAN+rVV10 single point on a slab, with a search for lower electronic states, 2 runs (96 to 105 atoms): 276 to 435 s each on 16 vCPUs (AMD EPYC).", "optB88-vdW single point on a slab, with a search for lower electronic states, 2 runs (96 to 105 atoms): 70 to 113 s each on 16 vCPUs (AMD EPYC).", "RPBE single point on a slab, with a search for lower electronic states, 2 runs (96 to 105 atoms): 52 to 93 s each on 16 vCPUs (AMD EPYC).", "rev-vdW-DF2 force constants of an adsorbate by finite differences in the DFT code, 2 runs (105 atoms): 931 to 1,490 s each on 16 vCPUs (AMD EPYC, Intel Xeon)."]}